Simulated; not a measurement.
{"fragment": "CH2CH(O)CHCH", "formula": "C4H5O", "face": "Mo(110)", "about": "Part of a network of reactions for the thermal atomic layer deposition of Mo on itself. The slab was cut from the crystal at rev-vdW-DF2's lattice (a = 3.149 Å), and is 6.7 Å thick, with its lowest 50% of atoms held. In rev-vdW-DF2's tests of this slab with Cl, CO and an adatom, a finer k-mesh than the energies' moved an energy of adsorption by up to 0.03 eV (1.5%), a wider cell (where the site was the same) by 0.02 eV (0.8%), and more held layers by 0.02 eV (0.9%), where the percentages are of those energies' mean size. ", "method": "Plane-wave PAW DFT. rev-vdW-DF2 made the structures and vibrations, from starts that learned potentials proposed, and r²SCAN+rVV10, optB88-vdW and RPBE are single points on those structures. optB88-vdW is close kin to rev-vdW-DF2, so their agreement shows little, and RPBE has no dispersion, so it binds large fragments too weakly. A star marks what is adsorbed. Each fragment is alone in its cell on a clean face, where a film that grows is crowded and rough. Energies are electronic, with no zero-point energy unless they say so. The slab is Mo64, with its lowest 32 atoms held, in a cell of 1.12 nm² by 22.5 Å, with a dipole correction. Its k-mesh is 2×2 shifted for structures and 3×3 for energies, which are extrapolated from a Gaussian smearing of 0.2 eV. Each energy had a search for lower electronic states. rev-vdW-DF2's also tested for a magnet, and the other methods have spin only where it found one. Free molecules and solids were relaxed in rev-vdW-DF2 too, in cells and meshes of their own, and each method has one cutoff for them and the slab. Atoms count as bonded within 1.22 times the sum of their covalent radii plus 0.1 Å, and hollows of different stacking aren't told apart. Wavenumbers are with the slab held still, so by the reduced mass the stretch of a bond to one of its atoms is too low, by up to about half where that atom is much the lighter.", "search": "The learned potential PET-MAD relaxed 112 starts, which were made by docking it at random sites. It then tried 96 changes to the lowest. Another learned potential relaxed 144 more starts. DFT relaxed 5 of the proposed structures.", "known_errors": ["Against 9 binding energies of H, O and small molecules on Ru, Rh and Ir, derived from measurements, the mean absolute error was 0.33 eV (29% of the mean size) in rev-vdW-DF2, 0.49 (43%) in r²SCAN+rVV10, 0.33 (29%) in optB88-vdW and 0.29 (25%) in RPBE. In rev-vdW-DF2, all of them were too strong. RPBE's error is mostly that of NH₃ and two alkanes, which it binds too weakly or not at all. In rev-vdW-DF2, 7 differences between them of over 0.2 eV (0.61 on average) were 25% off, and 100% had the right sign. So rev-vdW-DF2 missed our pass mark (0.2 eV and 25%, with differences under 50% off and 85% right in sign). Trends between faces are barely tested. No measured case had a halogen, a precursor or a large ligand, or was on Mo or a compound.", "A random 75 early fragments were searched again, about three times as hard and from another seed. In rev-vdW-DF2 that found a state over 0.1 eV lower (3% of a mean formation energy) in 6 of them, by at most 0.8 eV. The larger ones among them had had about 50 to 65 starts on PET-MAD, where later ones have 112."], "first_starts_that_became_something_else_on_PET-MAD": {"CH2C(O)CHCH* + H*": 16, "cyclo[CH(CHCH)CH2O]*": 5, "CH2CHO* + C2H2*": 5, "CH2CHCHCH* + O*": 4, "others": 8}, "formation_energy_eV": {"reaction": "4 CH4(g) + H2O(g) → CH2CH(O)CHCH* + 6.5 H2(g)", "rev-vdW-DF2": 2.03, "r²SCAN+rVV10": 2.29, "optB88-vdW": 2.09, "RPBE": 4.1, "range": "2.07 eV, 79% of their mean size (0.26 eV without RPBE)", "signs": "agree"}, "in_rev-vdW-DF2": {"bonded": "C to 3 Mo; C to 2 Mo (×2); C to 1 Mo; O to 2 Mo", "bonds_to_the_slab_Å": {"C1–Mo(s)": [2.21, 2.23, 2.24], "C3–Mo(s)": [2.33, 2.37], "C5–Mo(s)": [2.58], "C7–Mo(s)": [2.28, 2.44], "O10–Mo(s)": [2.09, 2.14]}, "own_bonds_Å": {"C1–C3": 1.5, "C3–C5": 1.58, "C5–C7": 1.53, "C5–O10": 1.44}, "bader_charge_e": -1.98, "bader_charges_e": {"C1": -0.71, "C3": -0.35, "C5": 0.46, "C7": -0.41, "O10": -1.08}, "work_function_eV": {"clean": 4.84, "with_it": 4.3}, "d_band_centre_of_the_bonded_atoms_when_clean_eV": -0.21, "largest_move_of_a_slab_atom_Å": 0.22, "wavenumbers_cm-1": "135 220 269 326 339 360 364 414 456 523 584 617 636 778 823 867 961 993 1005 1060 1075 1188 1214 1247 1323 2722 2842 2845 2895 2973", "poses_and_their_eV_above_it_on_the_structures_mesh": [["C to 3 Mo; C to 2 Mo (×2); C to 1 Mo; O to 2 Mo", 0.0], ["C to 3 Mo; H to 1 Mo; C to 1 Mo (×2); C to 2 Mo; O to 3 Mo", 0.06], ["C to 3 Mo; H to 1 Mo; C to 1 Mo; C to 2 Mo; O to 2 Mo", 0.1], ["C to 3 Mo; H to 1 Mo; C to 1 Mo; C to 2 Mo; O to 2 Mo", 0.24], ["C to 3 Mo; C to 2 Mo (×2); C to 1 Mo; O to 3 Mo", 0.34]], "structure_Å": "C1 0.00 0.00 1.54; H2 -0.60 0.42 2.38; C3 1.35 -0.54 1.89; H4 1.91 0.02 2.66; C5 1.39 -2.06 2.33; H6 1.15 -2.11 3.41; C7 2.74 -2.70 2.00; H8 3.54 -2.27 2.61; H9 2.69 -3.79 2.25; O10 0.33 -2.75 1.63; Mo(s) 1.42 0.94 0.10; Mo(s) -0.57 -1.63 0.12; Mo(s) -1.30 0.99 0.05; Mo(s) 2.49 -1.53 0.06; Mo(s) 3.28 -4.10 0.09; Mo(s) 0.54 -4.19 0.06"}, "run_times": ["a search for a fragment's poses with the learned potential PET-MAD (74 atoms): 544 s on 16 vCPUs (Intel Xeon).", "relaxations with a learned potential, and not DFT (74 atoms): 19 s on one shared H100.", "rev-vdW-DF2 relaxation of a slab, 6 runs (64 to 74 atoms): 29 to 135 s each on 16 vCPUs (AMD EPYC, Intel Xeon).", "rev-vdW-DF2 single point on a slab, with a search for lower electronic states, 4 runs (64 to 74 atoms): 19 to 353 s each on 16 vCPUs (AMD EPYC).", "r²SCAN+rVV10 single point on a slab, with a search for lower electronic states, 2 runs (64 to 74 atoms): 123 to 144 s each on 16 vCPUs (AMD EPYC).", "optB88-vdW single point on a slab, with a search for lower electronic states, 2 runs (64 to 74 atoms): 37 to 73 s each on 16 vCPUs (AMD EPYC).", "RPBE single point on a slab, with a search for lower electronic states, 2 runs (64 to 74 atoms): 32 to 35 s each on 16 vCPUs (AMD EPYC).", "rev-vdW-DF2 force constants of an adsorbate by finite differences in the DFT code, 2 runs (74 atoms): 388 to 559 s each on 16 vCPUs (AMD EPYC)."]}